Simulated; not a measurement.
{"material": "amorphous Si₄₃Al₃₄Sc₁₆Ti₇ oxynitride with 16% N", "family": "silicate, aluminate and oxynitride glasses", "design": {"Al": 34, "Mg": 0, "Sr": 0, "La": 0, "Y": 0, "Sc": 16, "Ta": 0, "Ti": 7, "nitrogen": 16}, "nominal_atomic_percent": {"Si": 16.41, "Al": 12.97, "Sc": 6.11, "Ti": 2.67, "O": 51.94, "N": 9.89}, "method": "A learned potential (a NEP fitted to r²SCAN) cooled 16 melts of about 400 atoms from 3682 K at 7 K/ps in LAMMPS. Anions were kept from pairing in the melts, and any percentage of N in the name is of the anions. The densities and neighbours are the potential's, at 300 K, over the 16 that stayed amorphous. The mean coordination counts the anions around a cation, which lie within 2.4 Å of Al, 2.75 Å of Sc, 2.1 Å of Si and 2.55 Å of Ti, or 0.1 Å more for nitrogen. The neighbours are counted in the same way. The rest are means over small cells, which the potential quenched faster. r²SCAN in the DFT code relaxed the atoms without spin, in a cell whose volume the potential had set, and HSE06 was run on the result. A gap lies between a cell's highest filled and lowest empty levels at Γ, so tail and defect states count. The formation energy is from the elements' crystals and O₂ and N₂ molecules, with no correction. The quench is many orders of magnitude faster than any real melt's, and the glass has no hydrogen or pores, so a deposited film may be denser or lighter. This composition may crystallise, unmix or lose nitrogen when it is really melted.", "check_against_measurements": {"summary": "This method's density was compared with 56 measurements on bulk silicate, aluminate and oxynitride glasses, of which 23 were new after the potential's last refit. It was 4% low on average and 11% low at worst, in the only glass with Ta, and a change between two glasses was off by 3.7% (root mean square). Only one glass had Ti, and every one with nitrogen also had Mg, Sr, Sc, Y or La. The number density is the same quantity over the known mean mass, so it has the same errors. No deposited film was compared, and nor was any gap, formation energy or coordination number.", "properties": {"density": {"bar": "met", "least_change_taken_as_resolved": "8%"}, "number density": {"bar": "met", "least_change_taken_as_resolved": "8%"}}}, "density_g_per_cm3": {"mean": 2.886, "standard_error": 0.007}, "atoms_per_nm3": {"mean": 79.609, "standard_error": 0.185}, "mean_coordination": {"mean": 4.451, "standard_error": 0.009}, "formation_energy_ev_per_atom": {"mean": -2.777, "standard_error": 0.006}, "r2scan_gap_ev": {"mean": 2.871, "standard_error": 0.192}, "hse06_gap_ev": {"mean": 4.057, "standard_error": 0.212}, "each_glass_density_g_per_cm3": [2.907, 2.865, 2.933, 2.89, 2.916, 2.827, 2.854, 2.916, 2.877, 2.877, 2.881, 2.86, 2.886, 2.886, 2.887, 2.91], "neighbours": {"Al": {"O": {"number": 3.651, "distance_angstrom": 1.815}, "N": {"number": 0.64, "distance_angstrom": 1.88}}, "Sc": {"O": {"number": 5.077, "distance_angstrom": 2.18}, "N": {"number": 0.66, "distance_angstrom": 2.269}}, "Si": {"O": {"number": 2.958, "distance_angstrom": 1.641}, "N": {"number": 1.047, "distance_angstrom": 1.719}}, "Ti": {"O": {"number": 4.0, "distance_angstrom": 1.97}, "N": {"number": 1.035, "distance_angstrom": 1.99}}}, "small_cells": {"asked": 6, "relaxed": 6, "with_hse06": 6, "whose_relaxation_ended_early": 0, "with_crystalline_order": 0}, "run_times": ["a learned potential's quench at 7 K/ps in LAMMPS, 4 melts to a run, 4 runs (398 to 401 atoms): 2,852 to 3,949 s each on 4 vCPUs (AMD EPYC, Intel Xeon).", "a learned potential's quench of 6 small cells in LAMMPS (81 atoms): 189 s on 4 vCPUs (AMD EPYC).", "r²SCAN relaxation, 6 runs (79 to 81 atoms): 16 to 123 s each on 16 vCPUs (AMD EPYC, Intel Xeon).", "r²SCAN single point, 6 runs (79 to 81 atoms): 9 to 19 s each on 16 vCPUs (Intel Xeon).", "HSE06 single point, 6 runs (79 to 81 atoms): 12 to 36 s each on 16 vCPUs (AMD EPYC, Intel Xeon)."]}